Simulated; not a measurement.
{"formula": "TlPO3", "space_group": "P2_1/c", "property": "elastic stiffness", "method": {"name": "r²SCAN, from the stresses under strains of about 1% with the atoms relaxed, at 0 K", "program": "dft", "known_error": "In our tests of r²SCAN on semiconductors and insulators without moments, the bulk modulus was typically 6% from the measured one (167 crystals), and the shear modulus 4%, mostly too high (57)."}, "notes": ["The constants are the independent ones, in Voigt's notation, with x along a and y in the plane of a and b.", "The first three moduli are a polycrystal's, as Hill's means of Reuss's and Voigt's bounds, and they give the sound speeds and the Debye temperature. The hydrostatic bulk modulus is a single crystal's, in the limit of zero pressure. The minimum conductivity is Cahill's estimate of what vibrations alone would carry in the same solid fully disordered, at high temperature, and isn't the crystal's.", "An elastically stable crystal can still have unstable vibrations.", "The values leave out spin–orbit coupling.", "The remaining notes are on the crystal's structure and ground state.", "The gap in r²SCAN is typically 20 to 30% too narrow, by our tests.", "With spin–orbit coupling a gap in r²SCAN is usually too narrow, so it needn't be nearer the real one than the gap without."], "caution": "Some of these results are doubtful; see the notes after them.", "values": {"bulk_modulus_GPa": 29.4, "shear_modulus_GPa": 8.9, "young_modulus_GPa": 24.3, "poisson_ratio": 0.36, "elastically_stable": true, "elastic_constants_GPa": {"C11": 34.3, "C12": 19.4, "C13": 27.1, "C22": 59.2, "C23": 21.4, "C33": 43.6, "C44": 15.4, "C55": 5.9, "C66": 10.5, "C15": 1.1, "C25": 3.5, "C35": 3.3, "C46": 8.7}, "density_g_per_cm3": 5.74, "hydrostatic_bulk_modulus_GPa": 28.4, "bulk_modulus_bounds_GPa": [28.4, 30.3], "shear_modulus_bounds_GPa": [6.9, 11.0], "universal_anisotropy_index": 3.0, "bulk_over_shear_modulus": 3.29, "young_moduli_along_x_y_z_GPa": [16.4, 45.7, 20.7], "linear_compressibilities_along_x_y_z_per_TPa": [17.9, 8.73, 8.53], "longitudinal_sound_speed_km_per_s": 2.68, "transverse_sound_speed_km_per_s": 1.25, "mean_sound_speed_km_per_s": 1.4, "debye_temperature_K": 165, "minimum_lattice_thermal_conductivity_W_per_m_K": 0.45}, "structure": {"cell": {"a": 6.299, "b": 4.273, "c": 13.092, "beta": 111.49}, "sites": [["Tl", "4e", 0.1861, 0.1615, 0.4103], ["P", "4e", 0.3585, 0.5068, 0.6819], ["O", "4e", 0.1457, 0.139, 0.1852], ["O", "4e", 0.3612, 0.6555, 0.5796], ["O", "4e", 0.4362, 0.7446, 0.282]], "relaxed_in": "r²SCAN", "starting_structure": "a calculated one from the Open Quantum Materials Database"}, "ground_state": {"method": "r²SCAN", "program": "dft", "energy_above_hull_meV_per_atom": 0, "magnetic_order": "none"}, "notes_on_the_results": {"notes": ["The crystal is so anisotropic that its polycrystal's shear modulus, and what follows from that, is only a rough guide."]}, "run_times": {"this_property": ["r²SCAN relaxation in a fixed cell for the elastic constants, 9 runs (20 atoms, 60 k-points): from 7 s (1 step) to 32 s (8 steps) on 16 vCPUs (AMD EPYC), summing to 3.4 min."]}}